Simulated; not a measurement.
{"formula": "Cs3Cr2Cl9", "space_group": "P6_3/mmc", "property": "band gap", "method": {"name": "HSE06, without phonons or spin–orbit coupling", "program": "dft", "known_error": "In our tests on 44 magnetic insulators of 3d metals, HSE06 missed the measured gap, mostly an edge of absorption, by 0.7 eV on average, and was usually too wide."}, "notes": ["Whether the gap is direct is judged in the zone of the magnetic cell, which is twice as large as the crystal's primitive cell and folds its bands.", "Excitations within a partly filled d shell can absorb light far below this gap.", "The remaining notes are on the crystal's structure and ground state.", "r²SCAN+U+rVV10 can choose the wrong magnetic order, or give one to a crystal that really has none."], "values": {"band_gap_eV": 4.09, "gap_type": "direct", "least_direct_gap_eV": 4.09, "sizes_of_the_largest_moments_within_atomic_spheres_μB": {"Cr": 2.71}}, "structure": {"cell": {"a": 7.155, "c": 17.73}, "sites": [["Cs", "2b", 0, 0, 0.25], ["Cs", "4f", "1/3", "2/3", 0.0771], ["Cr", "4f", "1/3", "2/3", 0.661], ["Cl", "6h", 0.5159, 0.0318, 0.25], ["Cl", "12k", 0.1776, 0.3552, 0.5914]], "relaxed_in": "r²SCAN+U+rVV10 (U = 1 eV on Cr)", "starting_structure": "a measured one from the Crystallography Open Database"}, "ground_state": {"method": "r²SCAN+U+rVV10", "program": "dft", "energy_above_hull_meV_per_atom": 0, "band_gap_eV": 2.85, "magnetic_order": "antiferromagnetic"}, "run_times": {"this_property": ["HSE06 single point with band energies (56 atoms, 4 k-points, bands at 2 k-points, spin-polarised): 1.7 min on 32 vCPUs (AMD EPYC)."]}}